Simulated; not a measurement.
{"material": "Sr₀.₅Pb₀.₅Zr₀.₇₅Ti₀.₂₅O₃/Ba₀.₅Pb₀.₅SnO₃ on Sr₀.₅Pb₀.₅Zr₀.₇₅Ti₀.₂₅O₃(001)", "family": "junctions of perovskite oxides", "design": {"substrate": "Sr0.5Pb0.5Zr0.75Ti0.25O3", "face": "001", "first": "Sr0.5Pb0.5Zr0.75Ti0.25O3", "second": "Ba0.5Pb0.5SnO3"}, "junction": "Sr₀.₅Pb₀.₅Zr₀.₇₅Ti₀.₂₅O₃/Ba₀.₅Pb₀.₅SnO₃ on Sr₀.₅Pb₀.₅Zr₀.₇₅Ti₀.₂₅O₃(001)", "structure": "perovskite", "substrate": "Sr₀.₅Pb₀.₅Zr₀.₇₅Ti₀.₂₅O₃", "face": "(001)", "method": {"program": "dft", "version": "0.2.0 for most permittivities and relaxations of superlattices", "settings": "PAW at 520 eV. Each layer is relaxed in r²SCAN as a strained bulk crystal. Its band edges are those of a dielectric-dependent hybrid, which is PBE0 with its share of exact exchange set once to the inverse of the layer's electronic permittivity in r²SCAN. r²SCAN adds the shifts from a finer k-mesh and from spin–orbit coupling. The potentials at the atoms of an r²SCAN superlattice line up the two layers, whose middles are held while the interfaces relax, and the barriers are the mean of its two interfaces'."}, "check_against_measurements": {"summary": "The barrier for holes was compared with five measured junctions (Schafranek et al., 2011; Treske et al., 2015; Baniecki et al., 2017; Kim et al., 2019; Hoffmann et al., 2026), which are too few for a verdict. Two of the five are photoemission values that their authors think 0.3 and 0.4 eV too small, and two more junctions were left out since laboratories disagree. Its mean error was 0.58 eV in a value, more than the measured values' mean size of 0.34 eV, and 0.43 eV in a change between two junctions, which beats predicting no change (0.73 eV) only through one of the five. Two barriers calculated as 1.1 eV were measured as 0.16 and 0.30 eV, and one calculated as −0.54 eV as 0.15 eV. HSE06, which hadn't been chosen beforehand, did better on the same five, with 0.37 eV in a value and 0.16 eV in a change. The barrier for electrons did worse than predicting no change, with a mean error of 1.2 eV on six junctions, whose values were derived from valence offsets and gaps, or from tunnelling fits that their authors call underestimates (Kim et al., 2017 and 2019; Cho et al., 2021). Alloys and the gaps are unchecked.", "properties": {"barrier for holes": {"bar": "missed, with too few cases, an error in a change of 0.43 eV, against a bar of 0.35 and 0.73 for predicting no change, and an error in a value of 0.58 eV, against a bar of 0.17", "least_change_taken_as_resolved": "0.75 eV"}}, "failed": {"barrier for electrons": "an error in a change of 0.83 eV, against a bar of 0.13 and 0.27 for predicting no change"}}, "warnings": "An alloy is one small ordered cell, the interfaces are undoped, and the atoms don't vibrate. Whether a layer could be grown, or would relax its strain, separate or take another structure, is untested. Each bulk layer keeps a centre of inversion, so a ferroelectric is calculated unpolarised. The superlattice's free planes can polarise. In five junctions with a titanate, barring their moves in the plane changed the r²SCAN line-up by up to 0.05 eV. Relaxed in the DFT code's r²SCAN, eleven alloys' lattice constants lay from 0.1% below to 0.8% above the interpolated ones, so an alloy's strains can be out by that much. Two B cations in equal amounts are in rock-salt order, whose gap may be far from a random alloy's. The layers share an AO plane at one interface and a BO₂ plane at the other, and the barriers are the mean of the two. Those planes leave no charge even where the cations' valences differ, so any electron gas is left out.", "definitions": "The barrier for electrons is the second layer's conduction edge less the first's, and that for holes is the first's valence edge less the second's. Of the four methods, the last is the result, and the only one that the check against measurements speaks of. The substrate only sets the lattice in the plane. Strain is positive under tension, against a lattice that in an alloy is interpolated linearly between calculated ones.", "barriers_from_the_first_layer_into_the_second_eV": {"r²SCAN": {"electrons": -1.058, "holes": 0.74}, "HSE06": {"electrons": -1.352, "holes": 0.857}, "dielectric-dependent hybrid": {"electrons": -1.292, "holes": 0.93}, "that hybrid with spin–orbit coupling": {"electrons": -1.282, "holes": 0.945}}, "calculated_alignment": "staggered (type II)", "layers": [{"material": "Sr₀.₅Pb₀.₅Zr₀.₇₅Ti₀.₂₅O₃", "is_an_ordered_model_of_an_alloy": true, "strains_along_the_cell_vectors_in_the_plane_percent": [0.0, 0.0], "principal_strains_in_the_plane_percent": [0.0, 0.0], "strain_along_the_growth_percent": 0.17, "mean_bonds_A": {"Zr–O": 2.096, "Ti–O": 1.991}, "mean_B_O_B_angles_degrees": {"in the plane": 159.7, "across the plane": 160.6}, "electronic_permittivity_r2scan": 5.37, "share_of_exact_exchange": 0.186, "orbitals_of_the_edges_r2scan": {"valence": {"O 2p": 0.77, "Pb 6s": 0.223}, "conduction": {"O 2p": 0.017, "Zr 4d": 0.247, "Ti 3d": 0.712, "Pb 6p": 0.017}}, "gap_eV": {"r²SCAN": 2.361, "HSE06": 3.209, "dielectric-dependent hybrid": 3.419, "that hybrid with spin–orbit coupling": 3.391}, "structure_before_relaxing_A": {"symbols": ["O", "O", "O", "O", "O", "O", "O", "O", "O", "O", "O", "O", "Zr", "Zr", "Zr", "Ti", "Sr", "Pb", "Sr", "Pb"], "cell": [[5.758, 0.0, 0.0], [0.0, 5.758, 0.0], [0.0, 0.0, 8.143]], "positions": [[1.29555, 1.58345, -0.203576], [4.17455, 1.29555, 0.203576], [1.58345, 4.46245, -0.203576], [4.46245, 4.17455, 0.203576], [0.287899, 0.0, 2.03575], [2.591101, 2.879, 2.03575], [1.29555, 1.58345, 4.275076], [4.17455, 1.29555, 3.867924], [1.58345, 4.46245, 4.275076], [4.46245, 4.17455, 3.867924], [-0.287899, 0.0, 6.10725], [3.166899, 2.879, 6.10725], [0.0, 0.0, 0.0], [2.879, 2.879, 0.0], [0.0, 0.0, 4.0715], [2.879, 2.879, 4.0715], [2.879, 0.0, 2.03575], [0.0, 2.879, 2.03575], [2.879, 0.0, 6.10725], [0.0, 2.879, 6.10725]]}, "structure_after_relaxing_A": {"symbols": ["O", "O", "O", "O", "O", "O", "O", "O", "O", "O", "O", "O", "Zr", "Zr", "Zr", "Ti", "Sr", "Pb", "Sr", "Pb"], "cell": [[5.758, 0.0, 0.0], [0.0, 5.758, 0.0], [0.016797, -0.002396, 8.156946]], "positions": [[1.214703, 1.682986, 7.838579], [4.033792, 1.160205, 0.211204], [1.741005, 4.5954, 7.945742], [4.560094, 4.072619, 0.318367], [0.367661, 0.076068, 2.047696], [2.558498, 2.890061, 2.114916], [1.434845, 1.541369, 4.356599], [4.182298, 1.383284, 3.868003], [1.592499, 4.372321, 4.288943], [4.339952, 4.214236, 3.800347], [5.407136, -0.078463, 6.10925], [3.216299, 2.865543, 6.042029], [-0.0, 0.0, 0.0], [2.879, 2.879, 0.0], [0.008398, -0.001198, 4.078473], [2.887398, 2.877802, 4.078473], [2.893771, -0.109362, 2.096063], [-0.026088, 2.825321, 2.114167], [2.881026, 0.106966, 6.060883], [0.042885, 2.930283, 6.042779]]}}, {"material": "Ba₀.₅Pb₀.₅SnO₃", "is_an_ordered_model_of_an_alloy": true, "strains_along_the_cell_vectors_in_the_plane_percent": [-0.74, -0.74], "principal_strains_in_the_plane_percent": [-0.74, -0.74], "strain_along_the_growth_percent": 1.04, "mean_bonds_A": {"Sn–O": 2.06}, "mean_B_O_B_angles_degrees": {"in the plane": 168.1, "across the plane": 166.7}, "electronic_permittivity_r2scan": 4.86, "share_of_exact_exchange": 0.206, "orbitals_of_the_edges_r2scan": {"valence": {"O 2p": 0.823, "Pb 6s": 0.16, "Pb 6p": 0.007}, "conduction": {"O 2s": 0.172, "O 2p": 0.179, "Sn 5s": 0.607, "Ba 6s": 0.011, "Pb 6s": 0.027}}, "gap_eV": {"r²SCAN": 2.043, "HSE06": 2.714, "dielectric-dependent hybrid": 3.057, "that hybrid with spin–orbit coupling": 3.054}, "structure_before_relaxing_A": {"symbols": ["O", "O", "O", "O", "O", "O", "O", "O", "O", "O", "O", "O", "Sn", "Sn", "Sn", "Sn", "Ba", "Pb", "Ba", "Pb"], "cell": [[5.758, 0.0, 0.0], [0.0, 5.758, 0.0], [0.0, 0.0, 8.239701]], "positions": [[1.29555, 1.58345, -0.206014], [4.17455, 1.29555, 0.206014], [1.58345, 4.46245, -0.206014], [4.46245, 4.17455, 0.206014], [0.28787, 0.0, 2.059925], [2.59113, 2.879, 2.059925], [1.29555, 1.58345, 4.325864], [4.17455, 1.29555, 3.913836], [1.58345, 4.46245, 4.325864], [4.46245, 4.17455, 3.913836], [-0.28787, 0.0, 6.179775], [3.16687, 2.879, 6.179775], [0.0, 0.0, 0.0], [2.879, 2.879, 0.0], [0.0, 0.0, 4.11985], [2.879, 2.879, 4.11985], [2.879, 0.0, 2.059925], [0.0, 2.879, 2.059925], [2.879, 0.0, 6.179775], [0.0, 2.879, 6.179775]]}, "structure_after_relaxing_A": {"symbols": ["O", "O", "O", "O", "O", "O", "O", "O", "O", "O", "O", "O", "Sn", "Sn", "Sn", "Sn", "Ba", "Pb", "Ba", "Pb"], "cell": [[5.758, 0.0, 0.0], [0.0, 5.758, 0.0], [0.0, 0.0, 8.288335]], "positions": [[1.307519, 1.571474, 8.132903], [4.191051, 1.312048, -0.000342], [1.566949, 4.445952, 8.288677], [4.450481, 4.186526, 0.155432], [0.101852, 0.218502, 2.072084], [2.661048, 2.776722, 2.072084], [1.307519, 1.571474, 4.2996], [4.191051, 1.312048, 4.144509], [1.566949, 4.445952, 4.143826], [4.450481, 4.186526, 3.988735], [5.656148, -0.218502, 6.216251], [3.096952, 2.981278, 6.216251], [0.0, 0.0, -0.0], [2.879, 2.879, -0.0], [0.0, 0.0, 4.144168], [2.879, 2.879, 4.144168], [2.916687, -0.037615, 2.072084], [0.1316, 2.747743, 2.072084], [2.841313, 0.037615, 6.216251], [-0.1316, 3.010257, 6.216251]]}}], "superlattice": {"thicknesses_A": {"Ba₀.₅Pb₀.₅SnO₃": 22.8, "Sr₀.₅Pb₀.₅Zr₀.₇₅Ti₀.₂₅O₃": 26.5}, "atoms_held": [1, 3, 6, 8, 11, 14, 17, 20, 23, 26, 29, 31, 34, 36, 39, 42, 45, 48, 51, 53, 56, 59, 63, 66, 70, 73, 76, 79, 82, 85, 89, 92, 95, 98, 102, 105, 108, 111, 115, 118], "structure_before_relaxing_A": {"symbols": ["O", "O", "O", "O", "O", "O", "O", "O", "O", "O", "O", "O", "O", "O", "O", "O", "O", "O", "O", "O", "O", "O", "O", "O", "O", "O", "O", "O", "O", "O", "O", "O", "O", "Sn", "Sn", "Sn", "Sn", "Sn", "Sn", "Sn", "Sn", "Sn", "Sn", "Sn", "Ba", "Ba", "Ba", "Pb", "Pb", "Pb", "Ba", "Ba", "Pb", "Pb", "Pb", "O", "O", "O", "O", "O", "O", "O", "O", "O", "O", "O", "O", "O", "O", "O", "O", "O", "O", "O", "O", "O", "O", "O", "O", "O", "O", "O", "O", "O", "O", "O", "O", "O", "O", "O", "O", "O", "O", "O", "Zr", "Zr", "Zr", "Zr", "Zr", "Zr", "Zr", "Zr", "Zr", "Zr", "Ti", "Ti", "Ti", "Sr", "Sr", "Sr", "Pb", "Pb", "Pb", "Sr", "Sr", "Sr", "Sr", "Pb", "Pb", "Pb"], "cell": [[5.758, 0.0, 0.0], [0.0, 5.758, 0.0], [0.05459, -0.007787, 49.302996]], "positions": [[1.362109, 1.563687, 49.147564], [1.307519, 1.571474, 8.132903], [1.307519, 1.571474, 16.421238], [4.191051, 1.312048, 8.287993], [4.191051, 1.312048, 16.576328], [1.566949, 4.445952, 0.000342], [1.566949, 4.445952, 8.288677], [1.566949, 4.445952, 16.577012], [4.450481, 4.186526, 8.443767], [4.450481, 4.186526, 16.732102], [0.101852, 0.218502, 2.072084], [0.101852, 0.218502, 10.360419], [0.101852, 0.218502, 18.648754], [2.661048, 2.776722, 2.072084], [2.661048, 2.776722, 10.360419], [2.661048, 2.776722, 18.648754], [1.307519, 1.571474, 4.2996], [1.307519, 1.571474, 12.587935], [1.307519, 1.571474, 20.87627], [4.191051, 1.312048, 4.144509], [4.191051, 1.312048, 12.432844], [4.191051, 1.312048, 20.721179], [1.566949, 4.445952, 4.143826], [1.566949, 4.445952, 12.432161], [1.566949, 4.445952, 20.720496], [4.450481, 4.186526, 3.988735], [4.450481, 4.186526, 12.27707], [4.450481, 4.186526, 20.565405], [5.656148, 5.539498, 6.216251], [5.656148, 5.539498, 14.504586], [3.096952, 2.981278, 6.216251], [3.096952, 2.981278, 14.504586], [3.096952, 2.981278, 22.792921], [0.0, 0.0, -0.0], [5.758, 0.0, 8.288335], [5.758, 0.0, 16.57667], [2.879, 2.879, 8.288335], [2.879, 2.879, 16.57667], [5.758, 0.0, 4.144168], [5.758, 0.0, 12.432503], [5.758, 0.0, 20.720838], [2.879, 2.879, 4.144168], [2.879, 2.879, 12.432503], [2.879, 2.879, 20.720838], [2.916687, 5.720385, 2.072084], [2.916687, 5.720385, 10.360419], [2.916687, 5.720385, 18.648754], [0.1316, 2.747743, 2.072084], [0.1316, 2.747743, 10.360419], [0.1316, 2.747743, 18.648754], [2.841313, 0.037615, 6.216251], [2.841313, 0.037615, 14.504586], [5.6264, 3.010257, 6.216251], [5.6264, 3.010257, 14.504586], [5.6264, 3.010257, 22.792921], [1.202105, 1.684783, 24.513791], [1.218902, 1.682387, 32.670737], [1.235699, 1.679991, 40.827683], [4.037991, 1.159606, 25.043362], [4.054788, 1.15721, 33.200308], [4.071585, 1.154814, 41.357254], [4.033792, 1.160205, 0.211204], [1.728407, 4.597197, 24.620954], [1.745204, 4.594801, 32.7779], [1.762001, 4.592405, 40.934846], [4.564293, 4.07202, 25.150525], [4.58109, 4.069624, 33.307471], [4.597887, 4.067228, 41.464417], [4.560094, 4.072619, 0.318367], [0.37186, 0.075469, 26.879854], [0.388657, 0.073073, 35.0368], [0.405454, 0.070677, 43.193746], [2.562697, 2.889462, 26.947074], [2.579494, 2.887066, 35.10402], [2.596291, 2.88467, 43.260966], [1.439044, 1.54077, 29.188757], [1.455841, 1.538374, 37.345703], [1.472638, 1.535978, 45.502649], [4.186497, 1.382685, 28.700161], [4.203294, 1.380289, 36.857107], [4.220091, 1.377893, 45.014053], [1.596698, 4.371722, 29.121101], [1.613495, 4.369326, 37.278047], [1.630292, 4.36693, 45.434993], [4.344151, 4.213637, 28.632505], [4.360948, 4.211241, 36.789451], [4.377745, 4.208845, 44.946397], [5.394538, 5.681334, 22.784462], [5.411335, 5.678938, 30.941408], [5.428132, 5.676542, 39.098354], [5.444929, 5.674146, 47.2553], [3.220498, 2.864944, 30.874187], [3.237295, 2.862548, 39.031133], [3.254092, 2.860152, 47.188079], [5.762199, -0.000599, 24.832158], [5.778996, -0.002995, 32.989104], [5.795793, -0.005391, 41.14605], [2.883199, 2.878401, 24.832158], [2.899996, 2.876005, 32.989104], [2.916793, 2.873609, 41.14605], [2.879, 2.879, 0.0], [5.770597, -0.001797, 28.910631], [5.787394, -0.004193, 37.067577], [5.804191, -0.006589, 45.224523], [2.891597, 2.877203, 28.910631], [2.908394, 2.874807, 37.067577], [2.925191, 2.872411, 45.224523], [2.89797, 5.648039, 26.928221], [2.914767, 5.645643, 35.085167], [2.931564, 5.643247, 43.242113], [5.736111, 2.824722, 26.946325], [5.752908, 2.822326, 35.103271], [5.769705, 2.81993, 43.260217], [2.868428, 0.108763, 22.736095], [2.885225, 0.106367, 30.893041], [2.902022, 0.103971, 39.049987], [2.918819, 0.101575, 47.206933], [0.047084, 2.929684, 30.874937], [0.063881, 2.927288, 39.031883], [0.080678, 2.924892, 47.188829]]}, "structure_after_relaxing_A": {"symbols": ["O", "O", "O", "O", "O", "O", "O", "O", "O", "O", "O", "O", "O", "O", "O", "O", "O", "O", "O", "O", "O", "O", "O", "O", "O", "O", "O", "O", "O", "O", "O", "O", "O", "Sn", "Sn", "Sn", "Sn", "Sn", "Sn", "Sn", "Sn", "Sn", "Sn", "Sn", "Ba", "Ba", "Ba", "Pb", "Pb", "Pb", "Ba", "Ba", "Pb", "Pb", "Pb", "O", "O", "O", "O", "O", "O", "O", "O", "O", "O", "O", "O", "O", "O", "O", "O", "O", "O", "O", "O", "O", "O", "O", "O", "O", "O", "O", "O", "O", "O", "O", "O", "O", "O", "O", "O", "O", "O", "O", "Zr", "Zr", "Zr", "Zr", "Zr", "Zr", "Zr", "Zr", "Zr", "Zr", "Ti", "Ti", "Ti", "Sr", "Sr", "Sr", "Pb", "Pb", "Pb", "Sr", "Sr", "Sr", "Sr", "Pb", "Pb", "Pb"], "cell": [[5.758, 0.0, 0.0], [0.0, 5.758, 0.0], [0.05459, -0.007787, 49.302996]], "positions": [[1.321565, 1.57001, 49.091463], [1.307519, 1.571474, 8.132903], [1.325669, 1.551223, 16.381375], [4.191051, 1.312048, 8.287993], [4.210193, 1.333399, 16.601375], [1.65049, 4.537557, -0.118777], [1.566949, 4.445952, 8.288677], [1.547081, 4.427431, 16.553056], [4.450481, 4.186526, 8.443767], [4.437534, 4.197213, 16.743108], [0.121735, 0.210843, 2.082445], [0.101852, 0.218502, 10.360419], [0.151873, 0.206534, 18.639727], [2.676692, 2.788909, 2.087964], [2.661048, 2.776722, 10.360419], [2.619236, 2.792445, 18.646278], [1.309862, 1.559202, 4.335191], [1.307519, 1.571474, 12.587935], [1.296774, 1.59519, 20.947436], [4.201649, 1.318428, 4.129932], [4.191051, 1.312048, 12.432844], [4.14513, 1.264494, 20.680278], [1.558057, 4.438322, 4.161405], [1.566949, 4.445952, 12.432161], [1.640236, 4.514813, 20.844657], [4.452742, 4.180292, 3.978988], [4.450481, 4.186526, 12.27707], [4.505119, 4.146552, 20.419451], [5.643912, 5.538369, 6.221535], [5.656148, 5.539498, 14.504586], [3.101992, 2.979697, 6.217227], [3.096952, 2.981278, 14.504586], [3.137983, 2.954969, 22.751768], [-0.001534, -0.01156, 0.00067], [5.758, 0.0, 8.288335], [5.761981, 0.002176, 16.5725], [2.879, 2.879, 8.288335], [2.867679, 2.878385, 16.575301], [5.759513, -0.002867, 4.151724], [5.758, 0.0, 12.432503], [5.757332, -0.00719, 20.703991], [2.867761, 2.873609, 4.145952], [2.879, 2.879, 12.432503], [2.903816, 2.892219, 20.713777], [2.915785, 5.711029, 2.0703], [2.916687, 5.720385, 10.360419], [2.91301, 5.719126, 18.645848], [0.072164, 2.75667, 2.139531], [0.1316, 2.747743, 10.360419], [0.078373, 2.768456, 18.59738], [2.841854, 0.03628, 6.217822], [2.841313, 0.037615, 14.504586], [5.629085, 3.004461, 6.227574], [5.6264, 3.010257, 14.504586], [5.754771, 2.92061, 22.698604], [1.146757, 1.750473, 24.575818], [1.218902, 1.682387, 32.670737], [1.262014, 1.654815, 40.806693], [4.004744, 1.145837, 24.936821], [4.054788, 1.15721, 33.200308], [4.074601, 1.152636, 41.346221], [4.121286, 1.207098, -0.027734], [1.75105, 4.64981, 24.718884], [1.745204, 4.594801, 32.7779], [1.75679, 4.581701, 40.938229], [4.568109, 4.086371, 25.117251], [4.58109, 4.069624, 33.307471], [4.597464, 4.068663, 41.44054], [4.553413, 4.096145, 0.217067], [0.302236, 0.209084, 26.865744], [0.388657, 0.073073, 35.0368], [0.385349, -0.034972, 43.199147], [2.559429, 2.839607, 26.935732], [2.579494, 2.887066, 35.10402], [2.713692, 2.847018, 43.262257], [1.404634, 1.542257, 29.177042], [1.455841, 1.538374, 37.345703], [1.589052, 1.453442, 45.458694], [4.162815, 1.418575, 28.724477], [4.203294, 1.380289, 36.857107], [4.295766, 1.40267, 45.101582], [1.531337, 4.364218, 29.069745], [1.613495, 4.369326, 37.278047], [1.641226, 4.326041, 45.363216], [4.245634, 4.283944, 28.675326], [4.360948, 4.211241, 36.789451], [4.409096, 4.226174, 44.961605], [5.512037, 5.645836, 22.732109], [5.417631, 5.80448, 30.935266], [5.428132, 5.676542, 39.098354], [5.560673, 5.519606, 47.268816], [3.139642, 2.880369, 30.867942], [3.237295, 2.862548, 39.031133], [3.222979, 2.982859, 47.187012], [5.758319, -0.007657, 24.801495], [5.778996, -0.002995, 32.989104], [5.793631, 0.018992, 41.145852], [2.893447, 2.894797, 24.851611], [2.899996, 2.876005, 32.989104], [2.905808, 2.879703, 41.131423], [2.871656, 2.866682, -0.042612], [5.766453, -0.055083, 28.909725], [5.787394, -0.004193, 37.067577], [5.807189, 0.050573, 45.225754], [2.953232, 2.860757, 28.928637], [2.908394, 2.874807, 37.067577], [2.842971, 2.884749, 45.196467], [2.892567, 5.677164, 26.909369], [2.914767, 5.645643, 35.085167], [2.918263, 5.706492, 43.264257], [5.884683, 2.724008, 26.914457], [5.752908, 2.822326, 35.103271], [5.641354, 2.975117, 43.290081], [2.868217, 0.096182, 22.747092], [2.890951, 0.06092, 30.867155], [2.902022, 0.103971, 39.049987], [2.91638, 0.031642, 47.213936], [0.131679, 2.8017, 30.847493], [0.063881, 2.927288, 39.031883], [-0.107394, 3.023733, 47.247022]]}}, "run_times": ["r²SCAN relaxation of a strained layer in the DFT code, 4 runs (20 atoms): 34 to 57 s each on 16 vCPUs (AMD EPYC).", "r²SCAN bands and permittivity of a strained layer in the DFT code, 2 runs (20 atoms): 100 to 309 s each on 16 vCPUs (AMD EPYC).", "r²SCAN, HSE06, dielectric-dependent hybrid and spin–orbit levels of a strained layer in the DFT code, 2 runs (20 atoms): 148 to 160 s each on 16 vCPUs (AMD EPYC).", "r²SCAN relaxation of the superlattice (120 atoms): 350 s on 16 vCPUs (AMD EPYC)."]}